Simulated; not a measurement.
{"formula": "FrKS", "space_group": "P4/nmm", "property": "relaxed structure and formation energy", "method": {"name": "r²SCAN+rVV10", "program": "dft", "known_error": "On compounds with a large volume per atom in our tests, it missed measured formation enthalpies by 0.06 eV per atom and volumes by 1.7% on average."}, "notes": ["A learned potential took the relaxation's first steps, and DFT finished it. No distortion of lower symmetry was looked for, except any that an order of spins or orbitals brings, so the crystal may be unstable against one.", "The values with spin–orbit coupling rest on a further run, with no atom moved. All the others leave it out.", "The hull is built from a list of measured and predicted phases of these elements, in the same method. Most of those were relaxed by a learned potential and then loosely by DFT, which in a few left the potential's cell as it was.", "Nearly all the compounds of Fr from which the hull is built are copies of like elements' compounds, so a missing competing phase is likelier than usual.", "Francium has no stable isotope, so this crystal is radioactive.", "The gap in r²SCAN+rVV10 is typically 20 to 30% too narrow, by our tests."], "structure": {"origin_choice": 2, "cell": {"a": 5.11, "c": 8.271}, "sites": [["Fr", "2c", 0.25, 0.25, 0.3606], ["K", "2a", 0.75, 0.25, 0], ["S", "2c", 0.25, 0.25, 0.7806]], "relaxed_in": "r²SCAN+rVV10", "before_relaxation": {"source": "a guess, made by putting other elements into another crystal's structure, with its cell estimated from like compounds, by learned potentials and a fit to DFT's volumes", "space_group": "P4/nmm", "origin_choice": 2, "cell": {"a": 5.17, "c": 8.401}, "sites": [["Fr", "2c", 0.25, 0.25, 0.3642], ["K", "2a", 0.75, 0.25, 0], ["S", "2c", 0.25, 0.25, 0.7778]]}}, "values": {"formation_energy_eV_per_atom": -1.247, "energy_above_hull_meV_per_atom": 13, "band_gap_eV": 2.47, "gap_is_direct": true, "least_direct_gap_eV": 2.47, "density_g_per_cm3": 4.52, "volume_Å3_per_atom": 35.99, "magnetic_order": "none", "formation_energy_with_spin_orbit_eV_per_atom": -1.251, "band_gap_with_spin_orbit_eV": 2.41, "least_direct_gap_with_spin_orbit_eV": 2.41, "dimensions_of_bonding": 3, "is_polar": false, "nearest_neighbours_Å": {"K–S": 3.13, "Fr–S": 3.47}, "neighbours": {"Fr": "5 S (1 at 3.47 and 4 at 3.80 Å) [FrS₅ square pyramid]", "K": "4 S at 3.13 Å [KS₄ tetrahedron]", "S": "4 K at 3.13 Å and 5 Fr (1 at 3.47 and 4 at 3.80 Å)"}, "shortest_distances_of_other_pairs_Å": {"K–K": 3.61, "Fr–K": 3.93}, "lowest_mixture_of_other_formulas": [{"formula": "Fr2S", "space_group": "Pnma", "share_of_atoms": 0.5, "formation_energy_eV_per_atom": -1.187, "structure_is_by_analogy": true}, {"formula": "K2S", "space_group": "Fm-3m", "share_of_atoms": 0.5, "formation_energy_eV_per_atom": -1.27, "structure_is_from": "the Materials Project"}], "energy_above_that_mixture_meV_per_atom": -19}, "notes_on_the_results": {"notes": ["The formation energy is relative to bcc Fr (a calculated form, as the solid has never been made), bcc K and orthorhombic S₈.", "The crystal lies 13 meV per atom above another structure of this formula, one built by analogy in space group Pnma. That structure has a formation energy of −1.260 eV per atom and 34.9 Å³ per atom, and is listed with 12 atoms in its primitive cell. On its own mesh of k-points, that structure's gap is 2.6 eV in r²SCAN+rVV10.", "The relaxed crystal is itself among the listed phases, one built by analogy with a form of CsNaS.", "No moments survive from a start with parallel spins.", "The band gap is direct, at Γ."]}, "run_times": {"relaxation_and_ground_state": ["The learned potential PET-MAD, first guess at the structure, which DFT may not use (6 atoms): 17 s on 4 vCPUs (AMD EPYC).", "r²SCAN+rVV10 single point, 2 runs (6 atoms): 11 s (36 k-points) and 30 s (75 k-points, spin-polarised) on 4 vCPUs (Intel Xeon).", "r²SCAN+rVV10 relaxation, 2 runs (6 atoms): 36 s (192 k-points, 2 steps) and 68 s (75 k-points, 7 steps) on 4 vCPUs (Intel Xeon).", "r²SCAN+rVV10 single point with band energies, 2 runs (6 atoms, 75 k-points): 13 s (bands at 6 k-points) and 15 s (bands at 39 k-points) on 4 vCPUs (Intel Xeon).", "r²SCAN+rVV10+SOC single point with band energies (6 atoms, 36 k-points, bands at 8 k-points): 64 s on 4 vCPUs (Intel Xeon).", "Together these used 17 vCPU-minutes."]}}